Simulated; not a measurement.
{"formula": "C11H10ClN3O", "space_group": "P-1", "property": "spin–orbit splittings at the band edges", "method": {"name": "r²SCAN with spin–orbit coupling", "program": "dft", "known_error": "In our tests on 11 semiconductors with no atom heavier than tellurium, r²SCAN's split-off energies were typically 5% under the measured ones (in Carrier and Wei, arXiv:cond-mat/0403409), while its gaps are usually too narrow, and its spin splittings have had only one test against measurement (Sakano et al., arXiv:1205.3005)."}, "notes": ["The bands, and so the gap, were made self-consistent with spin–orbit coupling, with no atom moved.", "The crystal has an inversion, which with time reversal keeps every level twofold, so no band's spins are split.", "Coordinates of k are in the reciprocal axes of the conventional cell.", "The remaining notes are on the crystal's structure and ground state.", "In a crystal of molecules, the gap in r²SCAN+rVV10 was typically 35 to 45% narrower than by G₀W₀ in our tests."], "values": {"r²SCAN_gap_without_the_coupling_eV": 3.55, "r²SCAN_gap_with_the_coupling_eV": 3.55, "valence_top_at": "near k = (0.42, 0.5, 0.58)", "conduction_bottom_at": "near k = (0.46, −0.08, 0.38)", "valence_spin_splitting_meV": 0, "valence_spin_splitting_coefficient_α_eV_Å": 0, "conduction_spin_splitting_meV": 0, "conduction_spin_splitting_coefficient_α_eV_Å": 0}, "structure": {"cell": {"a": 5.359, "b": 6.518, "c": 14.823, "alpha": 85.07, "beta": 79.57, "gamma": 89.37}, "sites": [["C", "2i", -0.0053, 0.125, 0.3429], ["C", "2i", 0.1534, 0.7014, 0.6689], ["C", "2i", 0.1766, 0.0854, 0.4052], ["C", "2i", 0.2103, 0.5208, 0.615], ["C", "2i", 0.2757, 0.4387, 0.1123], ["C", "2i", 0.324, 0.8889, 0.3977], ["C", "2i", 0.3402, 0.3956, 0.8111], ["C", "2i", 0.337, 0.647, 0.0966], ["C", "2i", 0.4016, 0.6038, 0.7942], ["C", "2i", 0.408, 0.3128, 0.1673], ["C", "2i", 0.4725, 0.2693, 0.8659], ["H", "2i", 0.1046, 0.3839, 0.6483], ["H", "2i", 0.1292, 0.3752, 0.0811], ["H", "2i", 0.1593, 0.553, 0.5476], ["H", "2i", 0.1861, 0.3308, 0.7845], ["H", "2i", 0.1931, 0.7581, 0.4136], ["H", "2i", 0.3644, 0.1502, 0.1797], ["H", "2i", 0.412, 0.4842, 0.6068], ["H", "2i", 0.4226, 0.8788, 0.3269], ["H", "2i", 0.4207, 0.1086, 0.8807], ["H", "2i", 0.4593, 0.8801, 0.4446], ["O", "2i", 0.2104, 0.2118, 0.4585], ["N", "2i", 0.0304, 0.0041, 0.7227], ["N", "2i", 0.1785, 0.9222, 0.7752], ["N", "2i", 0.2558, 0.7362, 0.7432], ["Cl", "2i", 0.177, 0.8068, 0.0269]], "relaxed_in": "r²SCAN+rVV10", "starting_structure": "a measured one from the Crystallography Open Database"}, "ground_state": {"method": "r²SCAN+rVV10", "program": "dft", "energy_above_hull_meV_per_atom": 303, "magnetic_order": "none"}, "notes_on_the_results": {"notes": ["Without the coupling, neither edge is a threefold level that lies clear of the other bands, so no split-off energy is given.", "The remaining notes are on the crystal's structure and ground state.", "Its volume ends 6% smaller than in the measured structure from which it began. The calculation leaves out thermal and zero-point expansion."]}, "run_times": {"this_property": ["r²SCAN single point, 2 runs (52 atoms): 5 s (24 k-points) and 16 s (80 k-points) on 16 vCPUs (AMD EPYC).", "r²SCAN single point with band energies, 2 runs (52 atoms, 24 k-points): 8 s (bands at 16 k-points) and 19 s (bands at 68 k-points) on 16 vCPUs (AMD EPYC).", "r²SCAN+SOC single point with band energies (52 atoms, 24 k-points, with a search for the band edges over many further k-points): 17 s on 16 vCPUs (AMD EPYC).", "Together these used 17 vCPU-minutes."]}}